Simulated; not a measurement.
{"formula": "La2SnSi2", "space_group": "P4/mbm", "property": "orbital make-up of the electronic states", "method": {"name": "r²SCAN, with Löwdin's projections of the states", "program": "our DFT code", "known_error": "In our tests on 61 crystals, our DFT code and VASP agreed within 0.05 eV on a centre and 1 point on a share nine times in ten, but another choice of orbitals often changes a share by 10 to 60% of itself, and typically moves a centre by 0.1 eV, or by 0.3 for an early metal's d and 0.7 for a metal's p."}, "notes": ["Our DFT code projects the states on free atoms' orbitals, made orthogonal by Löwdin's method, and our own script averages over energy, so counts and shares are approximate.", "A shell's centre is the mean energy of the middle 80% of its filled states, over all its element's atoms, and its marks are the means around their 10% and 90% points. Its count includes its share of the bonds, so a formally empty shell has one too.", "Energies are from the Fermi level, and states are counted down to −12 eV, or −17 for La 5d, Sn 5s, Sn 5p and Si 3p. A shell may have gaps between its marks, so its centre is a mean and needn't be a level. Weight in a distant band can pull a mark far out, and the centre too.", "Densities of states are of both spins, and are converged to about 5%, except beside narrow peaks and in dips. Those at the Fermi level are averaged over about 0.1 eV, so beside a steep edge they take in its tail.", "The rest of the states lies in shells that aren't named, such as most elements' outer s, or in no orbital, as between the atoms. Most metals' empty p shells aren't projected on, so their neighbours' counts and shares take in part of that weight.", "The d shell of La is wide enough to take in part of the neighbours' states, so its weight in the filled states and at the Fermi level can be too high.", "The f shell of La is empty in the free atom, so its count is mixed in from other states, and its weight in the filled states and at the Fermi level depends much on the projection.", "These states are calculated without spin–orbit coupling, which would split Sn 5p."], "caution": "The crystal's structure or ground state is in some doubt; see the notes after the results.", "values": {"filled_shells": {"La 5d": {"electrons_per_atom": 2.2, "centre_eV": -2.4, "lower_mark_eV": -7.4, "upper_mark_eV": -0.5}, "La 4f": {"electrons_per_atom": 0.2, "centre_eV": -1.62, "lower_mark_eV": -4.9, "upper_mark_eV": -0.2}, "Sn 5s": {"electrons_per_atom": 1.5, "centre_eV": -7.01, "lower_mark_eV": -8.9, "upper_mark_eV": -1.7}, "Sn 5p": {"electrons_per_atom": 2.5, "centre_eV": -2.68, "lower_mark_eV": -5.9, "upper_mark_eV": -0.9}, "Si 3p": {"electrons_per_atom": 2.8, "centre_eV": -2.61, "lower_mark_eV": -6.3, "upper_mark_eV": -1.0}}, "states_at_the_fermi_level_per_eV_per_atom": 0.48, "mean_states_per_eV_per_atom_in_ranges_from_the_fermi_level": {"−1.5 to 0 eV": 0.52, "−0.3 to 0 eV": 0.34, "0 to 0.3 eV": 0.5, "0 to 1.5 eV": 0.68}, "shares_at_the_fermi_level_percent": {"La 5d": 44, "Si 3p": 18, "Sn 5p": 16, "La 4f": 10, "Sn 5s": 3, "the rest": 8}, "states_at_the_fermi_level_per_eV_per_atom_of_its_element": {"La 5d": 0.54, "La 4f": 0.12, "Sn 5s": 0.077, "Sn 5p": 0.39, "Si 3p": 0.22}}, "structure": {"cell": {"a": 7.554, "c": 4.499}, "sites": [["La", "4g", 0.1816, 0.6816, 0], ["Sn", "2b", 0, 0, 0.5], ["Si", "4h", 0.3893, 0.8893, 0.5]], "relaxed_in": "r²SCAN", "starting_structure": "a calculated one, made by putting other elements into a structure from the Materials Project or the Crystallography Open Database and relaxing it with the learned potential PET-OMat"}, "ground_state": {"method": "r²SCAN", "program": "our DFT code", "energy_above_hull_meV_per_atom": 41, "magnetic_order": "none"}, "notes_on_the_results": {"notes": ["Within 1.5 eV of the Fermi level the density of states, per eV and atom and averaged over about 0.1 eV, is highest (1.19) at the upper end of that range. Within 1.5 eV of the Fermi level it is lowest (0.32) at −0.15 eV.", "The remaining notes are on the crystal's structure and ground state.", "Another structure of this formula, one from Alexandria in space group Cmmm, lies 32 meV per atom below the crystal."]}, "run_times": {"this_property": ["Our DFT code, r²SCAN single point with density of states (10 atoms, 200 k-points, 1,215-point k-mesh for the density of states): 12 s on 16 vCPUs (AMD EPYC)."]}}